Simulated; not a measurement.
{"material": "amorphous SiO₂/largely crystalline HfO₂ with an oxide layer of 75% Th and 25% Mo", "family": "dipole layers between amorphous silica and largely crystalline hafnia", "design": {"dopant": "Mo", "codopant": "Th", "share": 75}, "added_cations_1e14_per_cm2": {"Mo": 1.81, "Th": 5.44}, "method": "Learned potentials made this structure. NEP89 quenched the two films, and PET-MAD relaxed them, and then, with every mass set to 25 u, melted the middle of the stack at 5000 K, held it at 3200 K for 4.5 ps, cooled it to 1400 K in 9 ps and then to 100 K, and relaxed it. r²SCAN at 500 eV (PAW, Γ point, dipole correction) then relaxed it for up to 12 steps, towards 0.12 eV/Å. Atoms tagged 0 stayed where the potentials put them, and those tagged 2 moved as one body. The undoped stacks' and crystalline oxides' values were calculated beforehand in the DFT code, with the same PAW files. A threshold shift is the vacuum step of a blank, which is the same stack with a layer of HfO₂, less this stack's.", "check_against_measurements": "This method missed its check: for six elements, differences between mean shifts were 0.32 V off, where 0.25 was allowed and predicting no change gives 0.44. That supports a large change's direction, and not its size. The other quantities are unchecked. No measured shift was compared for Mo. No measured shift was compared for Th.", "limits": "There is no silicon channel, gate metal or fixed charge, and the layer was put at the interface by hand. The potentials have no explicit long-range electrostatics. PET-MAD's energies favour large dipoles more than r²SCAN's do, so it probably exaggerates differences between layers. The slab's free faces can set its gap. The melt's height is fixed by an assumed volume for each oxide, which the added thickness mostly repeats.", "note": "This is one small glass. Its step scatters from glass to glass by 0.6 to 1.2 V, depending on the layer, so only the mean of many is a prediction. A state's shares are as the DFT code divides it among the atoms, and another division would give other shares.", "zero_of_the_shifts": "The blank only adds HfO₂ to HfO₂, which should shift nothing, yet its vacuum step lies 0.26 ± 0.05 V from that of the stack with no layer, for an unknown cause. So the zero of these shifts is unsure by about that much, and those from the blank were mostly more negative than the measured ones.", "threshold_shift_of_all_cells_V": {"mean": -0.302, "standard_error": 0.068, "cells": 125, "mean_from_the_stack_with_no_layer": -0.033}, "r2SCAN": {"vacuum_step_hafnia_less_silica_eV": -1.37, "slab_gap_eV": 2.945, "highest_filled_state_shares": {"Si": 0.02, "O": 0.96, "Hf": 0.0, "Th": 0.01, "Mo": 0.0}, "lowest_empty_state_shares": {"Si": 0.0, "O": 0.39, "Hf": 0.02, "Th": 0.03, "Mo": 0.55}, "threshold_shift_V": -0.471, "largest_force_left_eV_per_angstrom": 0.188, "dopants": {"Mo": {"effective_coordination_number": 4.51, "oxygen_bond_angstrom": 1.836, "share_of_its_oxygens_on_Si": 0.3, "share_of_its_oxygens_on_Hf": 0.2}, "Th": {"effective_coordination_number": 5.58, "oxygen_bond_angstrom": 2.329, "share_of_its_oxygens_on_Si": 0.38, "share_of_its_oxygens_on_Hf": 0.55}}, "Si_O_Si_bridges": 40, "oxygens_on_one_Si": 16, "O_O_bonds": 0}, "structure_from_the_learned_potentials": {"cell_angstrom": [10.5, 10.5, 30.0], "elements": "Si O O O O Si Si O O O Si O Si O O Si Si O Si Si O O O O O O O Si O O Si O O O O O O O Si O Si Si O O Si O Si O O O O Si O O O O Si O O O Si O O Si O O Si O O Si Si Si O O O O Hf O O Hf Hf O O O O O Hf O O O O O Hf O O O Hf O O O O O O Hf O O Hf Hf Hf O O O O O Hf O O Hf Hf Hf O O Hf O O Hf O O O O Hf Hf O O Hf O Hf O Hf Hf O Hf Hf O Th O O O O O Mo O O O O O Mo Th Th O O Th O O O O O Th O Th", "tags": "11111010010010001101010101001101001111001001101010010010000111100101101111211121121112111212112221221111212212122111111222222121212211222212222211111111111111111111111111", "positions_angstrom": [[6.215, 8.422, 17.01], [5.94, 6.84, 11.342], [0.488, 9.148, 11.905], [0.465, 1.226, 11.967], [3.2, 1.644, 15.697], [1.683, 9.349, 5.843], [9.147, 6.898, 9.505], [3.358, 4.165, 8.439], [4.925, 0.256, 5.6], [8.425, 8.196, 10.155], [9.61, 0.079, 6.027], [5.833, 0.377, 8.067], [3.483, 1.551, 11.447], [0.012, 7.313, 8.719], [5.95, 8.423, 5.271], [5.747, 9.278, 8.337], [7.939, 1.889, 9.884], [0.198, 3.867, 12.136], [7.364, 8.308, 6.115], [7.322, 9.303, 10.636], [2.105, 6.207, 7.686], [2.525, 5.22, 14.107], [8.967, 1.576, 5.849], [8.683, 2.174, 12.911], [4.511, 8.769, 7.392], [5.868, 9.084, 9.918], [7.072, 8.589, 7.698], [4.584, 9.181, 5.798], [9.311, 2.53, 10.436], [2.776, 0.093, 11.591], [1.116, 0.447, 8.148], [5.047, 1.526, 11.931], [8.209, 4.13, 6.539], [3.106, 8.949, 5.12], [8.116, 6.916, 13.271], [0.826, 6.336, 12.388], [7.839, 0.308, 10.33], [7.112, 8.989, 12.238], [8.014, 2.541, 6.771], [8.266, 6.064, 8.44], [4.429, 6.272, 11.248], [0.682, 6.831, 7.314], [0.907, 7.991, 6.236], [9.525, 5.823, 10.659], [6.674, 7.426, 12.708], [1.533, 2.036, 8.133], [9.912, 2.442, 11.902], [8.243, 2.182, 8.343], [1.525, 5.101, 10.107], [2.145, 10.183, 7.155], [6.48, 2.259, 6.363], [1.189, 10.428, 11.269], [10.131, 0.107, 7.585], [10.202, 5.732, 6.658], [6.039, 9.683, 16.028], [7.892, 6.78, 5.946], [8.597, 5.654, 6.89], [3.987, 2.076, 7.173], [8.492, 9.428, 5.707], [7.576, 2.14, 15.301], [0.398, 5.252, 11.272], [3.813, 6.393, 9.753], [6.701, 2.752, 10.492], [5.31, 1.259, 6.804], [0.48, 10.253, 5.149], [3.448, 2.0, 9.864], [3.064, 2.584, 8.371], [1.078, 10.416, 9.659], [3.371, 6.922, 12.28], [2.675, 5.5, 9.006], [2.16, 6.563, 13.315], [8.923, 1.7, 14.483], [5.65, 6.945, 13.845], [7.689, 8.591, 17.817], [2.049, 9.314, 23.067], [8.205, 4.94, 16.437], [7.544, 9.429, 19.706], [9.425, 8.322, 19.983], [9.047, 9.314, 23.065], [3.821, 9.36, 19.344], [2.219, 6.497, 20.722], [3.799, 8.988, 24.879], [3.911, 2.512, 20.367], [2.318, 5.26, 19.12], [0.338, 0.235, 21.206], [2.045, 1.341, 22.865], [1.226, 7.647, 16.375], [9.075, 3.018, 18.845], [4.048, 7.744, 20.548], [5.548, 4.062, 23.065], [9.065, 0.075, 14.42], [9.049, 4.066, 23.068], [5.498, 6.358, 20.726], [1.786, 8.24, 19.809], [3.798, 1.295, 24.819], [0.297, 6.547, 24.83], [3.8, 10.426, 23.349], [5.932, 2.035, 17.869], [7.298, 6.546, 24.825], [2.049, 4.065, 23.064], [0.266, 5.741, 21.061], [7.143, 2.6, 20.438], [3.768, 0.043, 21.213], [5.529, 1.418, 20.749], [0.301, 3.736, 24.878], [9.095, 0.299, 19.208], [5.548, 7.841, 24.455], [0.297, 10.428, 23.35], [8.673, 6.769, 17.116], [7.297, 3.736, 24.88], [0.587, 2.708, 20.35], [0.297, 8.989, 24.878], [9.046, 1.342, 22.868], [7.032, 7.772, 20.655], [3.686, 5.257, 17.521], [5.089, 8.194, 18.134], [2.138, 0.324, 19.206], [9.093, 1.769, 20.55], [8.86, 6.541, 20.754], [9.047, 7.842, 24.456], [9.049, 6.593, 22.871], [3.8, 6.545, 24.827], [5.548, 2.59, 24.455], [5.546, 1.341, 22.869], [0.298, 1.295, 24.821], [2.213, 1.573, 20.789], [7.296, 8.987, 24.879], [1.568, 7.69, 14.335], [5.546, 6.589, 22.871], [0.911, 9.318, 17.487], [9.048, 2.59, 24.454], [2.047, 7.843, 24.459], [3.574, 10.161, 17.304], [7.443, 0.222, 21.271], [0.298, 5.18, 23.356], [5.549, 9.312, 23.063], [3.799, 5.179, 23.354], [7.299, 1.294, 24.826], [0.38, 9.635, 19.479], [7.299, 5.178, 23.353], [2.047, 6.593, 22.874], [2.048, 2.59, 24.451], [7.299, 10.428, 23.352], [3.798, 3.736, 24.879], [5.527, 1.324, 15.924], [10.308, 2.498, 14.842], [5.656, 10.336, 19.465], [6.691, 7.011, 16.31], [5.276, 5.332, 18.989], [1.411, 10.262, 15.244], [5.765, 3.34, 12.079], [5.247, 4.382, 16.465], [7.276, 5.301, 21.238], [0.989, 1.777, 17.301], [8.547, 5.807, 18.91], [2.24, 4.071, 16.771], [2.014, 0.436, 16.727], [6.583, 5.146, 14.831], [1.928, 3.135, 14.447], [4.596, 4.619, 11.493], [2.77, 2.576, 12.478], [7.01, 3.895, 18.411], [2.998, 6.907, 16.786], [3.803, 5.347, 21.329], [7.122, 4.333, 12.551], [0.21, 6.221, 17.366], [9.7, 7.817, 15.68], [0.528, 4.025, 18.33], [5.307, 3.206, 13.854], [9.695, 8.644, 13.609]]}, "structure_after_r2SCAN": {"cell_angstrom": [10.5, 10.5, 30.0], "elements": "Si O O O O Si Si O O O Si O Si O O Si Si O Si Si O O O O O O O Si O O Si O O O O O O O Si O Si Si O O Si O Si O O O O Si O O O O Si O O O Si O O Si O O Si O O Si Si Si O O O O Hf O O Hf Hf O O O O O Hf O O O O O Hf O O O Hf O O O O O O Hf O O Hf Hf Hf O O O O O Hf O O Hf Hf Hf O O Hf O O Hf O O O O Hf Hf O O Hf O Hf O Hf Hf O Hf Hf O Th O O O O O Mo O O O O O Mo Th Th O O Th O O O O O Th O Th", "tags": "11111010010010001101010101001101001111001001101010010010000111100101101111211121121112111212112221221111212212122111111222222121212211222212222211111111111111111111111111", "positions_angstrom": [[7.148, 7.957, 16.85], [6.15, 6.708, 11.256], [0.605, 9.172, 11.892], [0.616, 1.279, 11.912], [4.253, 1.522, 15.818], [1.683, 9.349, 5.843], [9.151, 6.9, 9.504], [3.358, 4.165, 8.439], [4.925, 0.256, 5.6], [8.417, 8.184, 10.14], [9.61, 0.079, 6.027], [5.833, 0.377, 8.067], [3.626, 1.511, 11.412], [0.012, 7.313, 8.719], [5.95, 8.423, 5.271], [5.747, 9.278, 8.337], [7.93, 1.813, 9.872], [0.262, 3.916, 12.071], [7.364, 8.308, 6.115], [7.292, 9.24, 10.669], [2.105, 6.207, 7.686], [2.554, 5.17, 14.169], [8.967, 1.576, 5.849], [9.118, 2.302, 13.334], [4.511, 8.769, 7.392], [5.845, 9.043, 9.918], [7.072, 8.589, 7.698], [4.584, 9.181, 5.798], [9.196, 2.429, 10.646], [2.888, 0.07, 11.557], [1.116, 0.447, 8.148], [5.202, 1.431, 11.838], [8.209, 4.13, 6.539], [3.106, 8.949, 5.12], [8.464, 6.86, 13.08], [0.999, 6.371, 12.388], [7.811, 0.244, 10.347], [7.093, 8.863, 12.261], [8.014, 2.541, 6.771], [8.266, 6.064, 8.44], [4.634, 6.16, 11.118], [0.682, 6.831, 7.314], [0.907, 7.991, 6.236], [9.585, 5.874, 10.678], [6.928, 7.226, 12.642], [1.533, 2.036, 8.133], [10.039, 2.467, 11.995], [8.243, 2.182, 8.343], [1.56, 5.139, 10.112], [2.145, 10.183, 7.155], [6.48, 2.259, 6.363], [1.296, 10.454, 11.249], [10.131, 0.107, 7.585], [10.202, 5.732, 6.658], [7.084, 9.279, 15.939], [7.892, 6.78, 5.946], [8.597, 5.654, 6.89], [3.987, 2.076, 7.173], [8.492, 9.428, 5.707], [8.401, 1.936, 15.811], [0.456, 5.305, 11.282], [3.898, 6.358, 9.685], [6.636, 2.675, 10.296], [5.31, 1.259, 6.804], [0.48, 10.253, 5.149], [3.482, 1.986, 9.846], [3.064, 2.584, 8.371], [1.124, 10.406, 9.647], [3.636, 6.747, 12.232], [2.675, 5.5, 9.006], [2.413, 6.466, 13.235], [9.654, 1.617, 14.767], [6.096, 6.477, 13.799], [8.558, 8.053, 17.759], [3.235, 8.931, 22.896], [9.109, 4.603, 16.24], [8.716, 9.026, 19.567], [10.593, 7.889, 19.69], [10.233, 8.931, 22.894], [4.893, 8.967, 19.162], [3.451, 6.224, 20.605], [4.985, 8.604, 24.708], [5.0, 2.178, 20.377], [3.54, 5.09, 18.981], [1.501, -0.201, 21.038], [3.23, 0.958, 22.694], [2.145, 7.318, 16.153], [10.237, 2.632, 18.702], [5.247, 7.386, 20.393], [6.734, 3.679, 22.894], [9.756, 0.015, 14.506], [10.235, 3.682, 22.898], [6.694, 5.967, 20.569], [2.975, 7.935, 19.63], [4.984, 0.912, 24.649], [1.483, 6.164, 24.659], [4.986, 10.043, 23.178], [6.716, 1.692, 18.241], [8.484, 6.162, 24.654], [3.235, 3.682, 22.893], [1.458, 5.365, 20.812], [8.319, 2.234, 20.307], [4.93, -0.336, 20.983], [6.661, 1.056, 20.384], [1.487, 3.353, 24.708], [10.232, -0.093, 19.029], [6.734, 7.458, 24.284], [1.483, 10.045, 23.179], [9.633, 6.354, 16.987], [8.483, 3.353, 24.71], [1.699, 2.358, 20.316], [1.483, 8.606, 24.708], [10.232, 0.959, 22.698], [8.249, 7.389, 20.573], [4.8, 5.139, 17.354], [5.912, 7.648, 17.839], [3.233, -0.008, 19.014], [10.218, 1.395, 20.397], [10.018, 6.16, 20.589], [10.233, 7.459, 24.285], [10.235, 6.21, 22.7], [4.985, 6.162, 24.656], [6.733, 2.207, 24.284], [6.732, 0.958, 22.698], [1.484, 0.912, 24.651], [3.342, 1.199, 20.65], [8.482, 8.604, 24.709], [2.117, 7.762, 14.162], [6.732, 6.206, 22.701], [2.032, 9.029, 17.251], [10.234, 2.207, 24.284], [3.233, 7.46, 24.288], [4.701, 9.946, 17.154], [8.577, -0.151, 21.081], [1.484, 4.797, 23.185], [6.735, 8.929, 22.892], [4.985, 4.796, 23.183], [8.485, 0.911, 24.655], [1.505, 9.275, 19.28], [8.484, 4.794, 23.182], [3.233, 6.21, 22.703], [3.234, 2.207, 24.28], [8.485, 10.045, 23.181], [4.984, 3.353, 24.708], [6.375, 0.848, 16.215], [11.044, 2.391, 15.08], [6.814, 9.796, 19.228], [7.656, 6.643, 16.04], [6.542, 5.016, 18.801], [2.317, 10.536, 15.174], [5.896, 3.263, 11.961], [6.218, 4.057, 16.344], [8.46, 4.919, 21.087], [2.114, 1.665, 17.372], [9.722, 5.32, 18.777], [3.294, 3.919, 16.735], [3.031, 0.296, 16.715], [7.4, 4.796, 14.6], [2.682, 2.958, 14.657], [4.73, 4.522, 11.354], [3.027, 2.551, 12.507], [8.173, 3.459, 18.183], [3.936, 6.618, 16.412], [4.994, 4.997, 21.164], [7.391, 4.149, 12.232], [1.187, 5.902, 17.198], [10.51, 7.54, 15.634], [1.619, 3.878, 18.43], [5.693, 3.143, 13.765], [10.09, 8.478, 13.67]]}, "run_times": ["melt and quench of 2 cells with the learned potential PET-MAD, 64 runs (170 atoms): 2,316 to 6,025 s each on 4 vCPUs (AMD EPYC, Intel Xeon).", "r²SCAN relaxation, 127 runs (170 atoms): 137 to 1,621 s each on 16 vCPUs (AMD EPYC, Intel Xeon).", "HSE06 single point, 4 runs (170 atoms): 528 to 2,302 s each on 16 vCPUs (AMD EPYC, Intel Xeon)."]}